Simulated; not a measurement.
{"formula": "Ti6RuGa3", "space_group": "P2_1/m", "property": "Bader charges", "method": {"name": "r²SCAN, with Bader's analysis of the density", "program": "our DFT code", "known_error": "In our tests on over 100 crystals, our DFT code's and VASP's mean charges of an element differed by 0.01 e in the median, and by about 0.3 e at most, in perchlorates, where our DFT code's match a calculation with all the electrons."}, "notes": ["Sites are numbered by element in the order of the structure's list, and are given only where an element's atoms differ by 0.05 e or more.", "A Bader charge is not an oxidation state: in a salt it's usually smaller, and in an alloy it also counts how the atoms share the space.", "Our own script averages the atoms' charges, and gives any maximum of the density on a bond between two like atoms of a non-metal or metalloid to those atoms.", "Electrons between the atoms, as in an electride, count as an atom's unless the density has a maximum there.", "The remaining notes are on the crystal's structure and ground state.", "r²SCAN can give a metal moments that are too large, or that the real one lacks, and can choose the wrong order."], "values": {"mean_charges_e": {"Ti": 0.96, "Ru": -1.98, "Ga": -1.26}, "charges_of_unlike_sites_e": {"Ti1": 0.92, "Ti2": 1.14, "Ti3": 0.64, "Ti4": 0.96, "Ti5": 1.13, "Ti6": 0.97, "Ga1": -1.14, "Ga2": -1.5, "Ga3": -1.13}, "mean_basin_volumes_Å3": {"Ti": 12.0, "Ru": 23.1, "Ga": 20.3}}, "structure": {"cell": {"a": 7.578, "b": 4.529, "c": 9.632, "beta": 109.33}, "sites": [["Ti", "2e", 0.0379, 0.25, 0.4152], ["Ti", "2e", 0.2585, 0.25, 0.0099], ["Ti", "2e", 0.3466, 0.25, 0.31], ["Ti", "2e", 0.4312, 0.25, 0.6164], ["Ti", "2e", 0.6451, 0.25, 0.1995], ["Ti", "2e", 0.8446, 0.25, 0.8147], ["Ru", "2e", 0.5487, 0.25, 0.903], ["Ga", "2e", 0.1434, 0.25, 0.7162], ["Ga", "2e", 0.7259, 0.25, 0.5192], ["Ga", "2e", 0.9571, 0.25, 0.1149]], "relaxed_in": "r²SCAN", "starting_structure": "a calculated one from the Alexandria database"}, "ground_state": {"method": "r²SCAN", "program": "our DFT code", "energy_above_hull_meV_per_atom": 91, "magnetic_order": "antiferromagnetic"}, "run_times": {"this_property": ["Our DFT code, r²SCAN single point with Bader charges (40 atoms, 144 k-points, spin-polarised): 9.1 min on 16 vCPUs (Intel Xeon)."]}}